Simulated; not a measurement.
{"formula": "C24H32N10O10Zn", "space_group": "P-1", "property": "effective masses", "method": {"name": "r²SCAN+rVV10 without spin–orbit coupling or phonons, as the bare bands' conductivity masses, averaged over each edge's carriers at 300 K", "program": "The DFT code and BoltzTraP2 26.3.1"}, "notes": ["A carrier's mass is the harmonic mean over directions.", "The distance to the next band is the least at one k-point, among the states within 0.1 eV of the edge.", "A density-of-states mass gives the effective density of states at 300 K, and can lie under the conductivity mass where a band isn't parabolic.", "Values are capped at 50 mₑ. A heavier mass is only rough, and the interpolation's noise can make it far too light.", "Coordinates of k are in the reciprocal axes of the conventional cell.", "The remaining notes are on the crystal's structure and ground state.", "In a crystal of molecules, the gap in r²SCAN+rVV10 was typically 35 to 45% narrower than by G₀W₀ in our tests."], "structure": {"cell": {"a": 8.664, "b": 9.215, "c": 9.719, "alpha": 104.62, "beta": 100.4, "gamma": 107.32}, "sites": [["Zn", "1a", 0, 0, 0], ["C", "2i", 0.0634, 0.5152, 0.3496], ["C", "2i", 0.1191, 0.5802, 0.731], ["C", "2i", 0.1394, 0.6751, 0.3602], ["C", "2i", 0.1598, 0.4447, 0.4202], ["C", "2i", 0.2006, 0.3857, 0.0618], ["C", "2i", 0.2886, 0.8394, 0.0999], ["C", "2i", 0.3084, 0.7553, 0.437], ["C", "2i", 0.3265, 0.5346, 0.4957], ["C", "2i", 0.3356, 0.2342, 0.1098], ["C", "2i", 0.3586, 0.0894, 0.1196], ["C", "2i", 0.3685, 0.4785, 0.1093], ["C", "2i", 0.4603, 0.9085, 0.158], ["O", "2i", 0.0287, 0.9536, 0.7763], ["O", "2i", 0.1737, 0.7264, 0.7406], ["O", "2i", 0.2063, 0.5086, 0.7828], ["O", "2i", 0.2298, 0.2054, 0.7242], ["O", "2i", 0.2668, 0.1127, 0.45], ["N", "2i", 0.1809, 0.2334, 0.0629], ["N", "2i", 0.2257, 0.9532, 0.0762], ["N", "2i", 0.402, 0.6869, 0.503], ["N", "2i", 0.4524, 0.3805, 0.1394], ["N", "2i", 0.4979, 0.9328, 0.8307], ["H", "2i", 0.079, 0.8702, 0.7587], ["H", "2i", 0.0696, 0.7373, 0.3101], ["H", "2i", 0.1037, 0.0487, 0.7594], ["H", "2i", 0.1051, 0.3227, 0.4196], ["H", "2i", 0.0947, 0.4187, 0.0261], ["H", "2i", 0.1778, 0.0961, 0.3639], ["H", "2i", 0.2082, 0.3058, 0.7431], ["H", "2i", 0.2361, 0.1748, 0.6207], ["H", "2i", 0.2089, 0.7158, 0.0734], ["H", "2i", 0.3735, 0.1861, 0.4455], ["H", "2i", 0.3699, 0.8799, 0.4458], ["H", "2i", 0.402, 0.4822, 0.554], ["H", "2i", 0.3765, 0.8467, 0.795], ["H", "2i", 0.4359, 0.6023, 0.1236], ["H", "2i", 0.4167, 0.5872, 0.8302], ["H", "2i", 0.4447, 0.1392, 0.8083]], "relaxed_in": "r²SCAN+rVV10", "starting_structure": "a measured one from the Crystallography Open Database"}, "values": {"electron_mass_mₑ": 18, "electron_masses_by_direction_mₑ": {"at 4° from [01−1]": 11, "at 3° from the normal to the bc plane": 22, "at 7° from [011]": 31}, "electron_density_of_states_mass_mₑ": 9.8, "effective_density_of_conduction_states_at_300_K_per_cm3": 7.7e+20, "conduction_bottom_at": "near k = (−0.1, 0.32, 0.35)", "distance_to_the_next_conduction_band_eV": 0.05, "hole_mass_mₑ": 20, "hole_masses_by_direction_mₑ": {"at 2° from b": 7.9, "at 18° from c": "over 50", "at 8° from the normal to the bc plane": "over 50"}, "hole_density_of_states_mass_mₑ": 12, "effective_density_of_valence_states_at_300_K_per_cm3": 1.1e+21, "valence_top_at": "zone-boundary point k = (0.5, 0, 0)", "distance_to_the_next_valence_band_eV": 0.03}, "ground_state": {"method": "r²SCAN+rVV10", "program": "dft", "energy_above_hull_meV_per_atom": 154, "magnetic_order": "none"}, "notes_on_the_results": {"notes": ["Holes, whose edge lies at the zone-boundary point k = (0.5, 0, 0): 7.88 mₑ at 2° from b, 58 at 18° from c and 250 at 8° from the normal to the bc plane, with a harmonic mean of 20.3. Their density-of-states mass, with all bands and valleys, is 12.1 mₑ. At the edge's own wavevector, the next band lies 0.07 eV lower. Among the states within 0.1 eV of the edge, that vertical distance falls to about 0.03 eV.", "The remaining notes are on the crystal's structure and ground state.", "Its volume ends 8% smaller than in the measured structure from which it began. The calculation leaves out thermal and zero-point expansion."], "on_the_method": {"known_error": "We have no test on crystals of molecules or on bands as narrow as its electrons' and holes', whose masses depend strongly on the functional, and whose real carriers often hop as small polarons."}}, "run_times": {"this_property": ["r²SCAN+rVV10 single point with band energies, 5 runs (77 atoms, 18 k-points): from 19 s (bands at 1 k-point) to 2.4 min (bands at 320 k-points) on 16 vCPUs (Intel Xeon), summing to 5.9 min.", "BoltzTraP2, band interpolation and Boltzmann transport (77 atoms, 4 bands, 265 irreducible k-points): 2 s on 4 vCPUs (Intel Xeon).", "Together these used 94 vCPU-minutes."]}}